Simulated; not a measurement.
{"formula": "Y2GeWO8", "space_group": "I-4", "property": "piezoelectric response", "method": {"name": "r²SCAN, from the Berry phases and stresses of strained cells, the Born charges and the vibrations at Γ, at 0 K", "program": "dft", "known_error": "In our tests of r²SCAN on three crystals like wurtzite, d₃₃ was 2 to 20% from the measured one, and a soft crystal's coefficients, or those whose electrons' and atoms' parts largely cancel, can be much further off."}, "notes": ["The coefficients are the independent ones of one domain, in Voigt's notation, with x along a and y in the plane of a and b. e is for a held strain, and d for a free crystal. Both change sign in the inverted crystal.", "The values leave out spin–orbit coupling.", "The remaining notes are on the crystal's structure and ground state.", "In a wide-gap oxide of Ti, V, Nb, Ta, Mo or W, the gap in r²SCAN is typically 0 to 15% below the measured edge of absorption, by our tests."], "values": {"largest_longitudinal_e_C_per_m2": null, "largest_longitudinal_d_pC_per_N": null, "largest_shear_d_pC_per_N": null, "size_of_hydrostatic_d_pC_per_N": null, "largest_longitudinal_g_mV_m_per_N": null, "largest_thickness_coupling_k2_percent": null, "largest_shear_thickness_coupling_k2_percent": null, "largest_clamped_film_e31f_C_per_m2": null, "largest_harvesting_figure_GPa": null, "e_C_per_m2": null, "d_pC_per_N": null}, "structure": {"cell": {"a": 5.099, "c": 11.02}, "sites": [["Y", "2a", 0, 0, 0], ["Y", "2c", 0, 0.5, 0.25], ["Ge", "2b", 0, 0, 0.5], ["W", "2d", 0, 0.5, 0.75], ["O", "8g", 0.1576, 0.2408, 0.8326], ["O", "8g", 0.17, 0.7608, 0.4126]], "relaxed_in": "r²SCAN", "starting_structure": "a guess, made by putting other elements into another crystal's structure, and relaxing or resizing it with learned potentials"}, "ground_state": {"method": "r²SCAN", "program": "dft", "energy_above_hull_meV_per_atom": 0, "magnetic_order": "none"}, "notes_on_the_results": {"notes": ["No reliable coefficients were found. With the atoms free, the lowest eigenvalue of the elastic constants, which counts a shear's constant twice, is −177.7 GPa, and still −155.4 GPa with the vibrations and strains stiffened by their likely error, so in this method the structure is mechanically unstable. The lowest eigenvalue belongs to a strain in the proportions ε₁ = 0.4, ε₂ = −0.4, ε₆ = 1, with x along a and y in the plane of a and b. What the strained cells gave in r²SCAN follows. Those numbers are for a cell that is held in this shape, and don't count as results. Elastic constants, with the atoms free and no field: C₁₁ = 241, C₁₂ = 165, C₁₃ = 91.1, C₃₃ = 238, C₄₄ = 16.2, C₆₆ = −26.5 and C₁₆ = −88.9 GPa. Piezoelectric stress coefficients, with x along a and y in the plane of a and b: e₁₄ = −1.63, e₁₅ = −0.61, e₃₁ = −1.01 and e₃₆ = −2.47 C/m²."]}, "run_times": {"this_property": ["r²SCAN DFPT Γ-point phonons, permittivity and Born charges with their ground state (12 atoms, 75 k-points, further k-points of its own for the field's response): 12 s on 16 vCPUs (AMD EPYC).", "r²SCAN single point with Berry-phase polarisation, 5 runs (12 atoms, 5×5×5 k-mesh): 14 to 35 s each on 4 vCPUs (Intel Xeon), summing to 2.1 min.", "Together these used 12 vCPU-minutes."]}}